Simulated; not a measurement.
{"formula": "Mn4Pd4Pt5", "space_group": "I4/m", "property": "orbital make-up of the electronic states", "method": {"name": "r²SCAN, with Löwdin's projections of the states", "program": "our DFT code", "known_error": "In our tests on 61 crystals, our DFT code and VASP agreed within 0.05 eV on a centre and 1 point on a share nine times in ten, but another choice of orbitals often changes a share by 10 to 60% of itself, and typically moves a centre by 0.1 eV, or by 0.3 for an early metal's d and 0.7 for a metal's p."}, "notes": ["Our DFT code projects the states on free atoms' orbitals, made orthogonal by Löwdin's method, and our own script averages over energy, so counts and shares are approximate.", "A shell's centre is the mean energy of the middle 80% of its filled states, over all its element's atoms, and its marks are the means around their 10% and 90% points. Its count includes its share of the bonds, so a formally empty shell has one too.", "Energies are from the Fermi level, and states are counted down to −12 eV. A shell may have gaps between its marks, so its centre is a mean and needn't be a level. Weight in a distant band can pull a mark far out, and the centre too.", "Densities of states are of both spins, and are converged to about 5%, except beside narrow peaks and in dips. Those at the Fermi level are averaged over about 0.1 eV, so beside a steep edge they take in its tail.", "The rest of the states lies in shells that aren't named, such as most elements' outer s, or in no orbital, as between the atoms. Most metals' empty p shells aren't projected on, so their neighbours' counts and shares take in part of that weight.", "These states are calculated without spin–orbit coupling, which would split Pt 5d.", "The remaining notes are on the crystal's structure and ground state.", "r²SCAN can give a metal moments that are too large, or that the real one lacks, and can choose the wrong order."], "values": {"filled_shells": {"Mn 3d": {"electrons_per_atom": 5.4, "centre_eV": -3.09, "lower_mark_eV": -5.0, "upper_mark_eV": -1.2}, "Pd 4d": {"electrons_per_atom": 9.4, "centre_eV": -2.82, "lower_mark_eV": -4.9, "upper_mark_eV": -0.9}, "Pt 5d": {"electrons_per_atom": 9.1, "centre_eV": -3.26, "lower_mark_eV": -5.6, "upper_mark_eV": -0.8}}, "states_at_the_fermi_level_per_eV_per_atom": 0.55, "mean_states_per_eV_per_atom_in_ranges_from_the_fermi_level": {"−1.5 to 0 eV": 1.13, "−0.3 to 0 eV": 0.74, "0 to 0.3 eV": 0.42, "0 to 1.5 eV": 0.37}, "shares_at_the_fermi_level_percent": {"Pt 5d": 42, "Pd 4d": 27, "Mn 3d": 11, "the rest": 19}, "states_at_the_fermi_level_per_eV_per_atom_of_its_element": {"Mn 3d": 0.19, "Pd 4d": 0.49, "Pt 5d": 0.6}}, "structure": {"cell": {"a": 9.952, "c": 3.912}, "sites": [["Mn", "8h", 0.1461, 0.2306, 0], ["Pd", "8h", 0.0828, 0.6161, 0], ["Pt", "2a", 0, 0, 0], ["Pt", "8h", 0.3063, 0.4508, 0]], "relaxed_in": "r²SCAN", "starting_structure": "a calculated one from the Alexandria database"}, "ground_state": {"method": "r²SCAN", "program": "our DFT code", "energy_above_hull_meV_per_atom": 19, "magnetic_order": "antiferromagnetic"}, "notes_on_the_results": {"notes": ["Within 1.5 eV of the Fermi level the density of states, per eV and atom and averaged over about 0.1 eV, is highest (1.52) at −1.45 eV. Within 1.5 eV of the Fermi level it is lowest (0.31) at +0.55 eV."]}, "run_times": {"this_property": ["Our DFT code, r²SCAN single point with density of states (26 atoms, 144 k-points, 833-point k-mesh for the density of states, spin-polarised): 6.5 min on 16 vCPUs (Intel Xeon)."]}}